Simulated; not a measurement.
{"formula": "Ag2TeS3", "space_group": "C2/c", "property": "orbital make-up of the electronic states", "method": {"name": "r²SCAN, with Löwdin's projections of the states", "program": "our DFT code", "known_error": "In our tests on 61 crystals, our DFT code and VASP agreed within 0.05 eV on a centre and 1 point on a share nine times in ten, but another choice of orbitals often changes a share by 10 to 60% of itself, and typically moves a centre by 0.1 eV, or by 0.3 for an early metal's d and 0.7 for a metal's p."}, "notes": ["Our DFT code projects the states on free atoms' orbitals, made orthogonal by Löwdin's method, and our own script averages over energy, so counts and shares are approximate.", "A shell's centre is the mean energy of the middle 80% of its filled states, over all its element's atoms, and its marks are the means around their 10% and 90% points. Its count includes its share of the bonds, so a formally empty shell has one too.", "Energies are from the Fermi level, and states are counted down to −12 eV, or −17 for Te 5s, Te 5p and S 3p. A shell may have gaps between its marks, so its centre is a mean and needn't be a level. Weight in a distant band can pull a mark far out, and the centre too.", "Densities of states are of both spins, and are converged to about 5%, except beside narrow peaks and in dips. Those at the Fermi level are averaged over about 0.1 eV, so beside a steep edge they take in its tail.", "The rest of the states lies in shells that aren't named, such as most elements' outer s, or in no orbital, as between the atoms. Most metals' empty p shells aren't projected on, so their neighbours' counts and shares take in part of that weight.", "These states are calculated without spin–orbit coupling, which would split Te 5p.", "The remaining notes are on the crystal's structure and ground state.", "r²SCAN puts Cu's and Ag's filled d levels too high, so such a compound's gap is typically 0.6 to 1.1 eV too narrow, and can close."], "caution": "The crystal's structure or ground state is in some doubt; see the notes after the results.", "structure": {"cell": {"a": 12.285, "b": 5.506, "c": 7.682, "beta": 108.22}, "sites": [["Ag", "8f", 0.1673, 0.0003, 0.0836], ["Te", "4e", 0, 0.4984, 0.25], ["S", "4e", 0, 0.0595, 0.25], ["S", "8f", 0.1635, 0.4997, 0.5819]], "relaxed_in": "r²SCAN", "starting_structure": "a calculated one from the Alexandria database"}, "values": {"filled_shells": {"Ag 4d": {"electrons_per_atom": 9.8, "centre_eV": -3.7, "lower_mark_eV": -4.9, "upper_mark_eV": -2.2}, "Te 5s": {"electrons_per_atom": 1.9, "centre_eV": -12.34, "lower_mark_eV": -15.7, "upper_mark_eV": -5.0}, "Te 5p": {"electrons_per_atom": 3.2, "centre_eV": null, "lower_mark_eV": null, "upper_mark_eV": -2.1}, "S 3p": {"electrons_per_atom": 4.7, "centre_eV": -3.62, "lower_mark_eV": -6.3, "upper_mark_eV": -1.0}}, "states_at_the_fermi_level_per_eV_per_atom": 0.033, "mean_states_per_eV_per_atom_in_ranges_from_the_fermi_level": {"−1.5 to 0 eV": 0.44, "−0.3 to 0 eV": 0.13, "0 to 0.3 eV": 0.052, "0 to 1.5 eV": 0.31}, "shares_at_the_fermi_level_percent": {"S 3p": 55, "Ag 4d": 17, "Te 5p": 16, "Te 5s": 4, "the rest": 7}, "states_at_the_fermi_level_per_eV_per_atom_of_its_element": {"Ag 4d": 0.017, "Te 5s": 0.009, "Te 5p": 0.033, "S 3p": 0.037}}, "ground_state": {"method": "r²SCAN", "program": "our DFT code", "energy_above_hull_meV_per_atom": 60, "magnetic_order": "none"}, "notes_on_the_results": {"notes": ["Part of Te 5p lies far down, among the s bands, which pull its lower mark down to −12.2 eV, and can pull its centre too, which comes out at −5.68 eV, so neither is given as a value.", "Within 1.5 eV of the Fermi level the density of states, per eV and atom and averaged over about 0.1 eV, is highest (0.62) at −0.75 eV. Within 1.5 eV of the Fermi level it is lowest (0.023) at +0.05 eV.", "The remaining notes are on the crystal's structure and ground state.", "The crystal lies 60 meV per atom above another structure of this formula, a measured one (COD 1509712) in space group Cc."]}, "run_times": {"this_property": ["Our DFT code, r²SCAN single point with density of states (12 atoms, 144 k-points, 1,521-point k-mesh for the density of states): 37 s on 16 vCPUs (AMD EPYC)."]}}